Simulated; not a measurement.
{"material": "Fe(110) on BaO-ended BaTiO₃(001) (cubic perovskite structure)", "family": "metal films on oxides and halides", "design": {"metal": "Fe(110)", "substrate": "BaTiO3(001):BaO"}, "interface": "Fe(110) on BaO-ended BaTiO₃(001) (cubic perovskite structure)", "metal_structure": "bcc", "model": "A clean film on a clean face, at 0 K. It is strained to a common cell with at least six of its atoms to a layer, and never to a smaller one or a multiple of that, even where the two lattices match, so it usually meets the face at many different sites. The work of adhesion is the work to part them, or twice the metal's surface energy if that is less. The contact angle follows from it by the Young–Dupré equation.", "method": "r²SCAN+rVV10 with PAW at 450 eV, in the DFT code. The learned potential PET-MAD searched for the face's reconstruction and the film's placing, and DFT relaxed the lowest that it found, with the ceramic's lower half held and the film's outer layers rigid. There is no dipole correction. Each material's crystal and surface energy, and an insulator's band edges, were calculated once beforehand, and aren't among this design's timed runs.", "check_against_measurements": {"summary": "The work of adhesion was compared with published wetting, mostly read at second hand (Harding 1970, Ogino 1973, Li 1992, Gladkikh 2015, and others). Nearly all is of liquid drops, whose works were divided by 0.78, the median ratio of the liquids' measured tensions to the calculated surface energies. On 46 pairs, changes were 0.73 J/m² off, against 0.84 for predicting none, but changes of substrate alone were no better than predicting none, and Fe, Co and Ni on silica came out about 1 J/m² too low. So the least change is supported only for a change of metal. A single contact angle, fitted to all pairs, does better, at 0.60. Pairs that reacted in the laboratory were left out, though some are allowed here, such as Ti on MgO. The angle was not scored, and the height and the barrier are unchecked. Three pairs that were found later, on Y₂O₃ and BaTiO₃, were missed by 0.4 to 0.6 J/m², and leave those figures nearly as they are. Only 16 of the listed crystals were compared, so the rest are unchecked, as are films of Sb, Bi and compounds.", "properties": {"work of adhesion": {"bar": "missed, with an error in a change of 0.73 J/m² where at most 0.45 was allowed, and 73% of signs right where 80% were needed", "least_change_taken_as_resolved": "0.8 J/m²"}}, "failed": {"a work of adhesion's change between two substrates": "an error in a change of 0.68 J/m², against a bar of 0.45 and 0.60 for predicting no change"}}, "warnings": ["A barrier below about 1 eV may be no barrier at all, since r²SCAN's Fermi level stops near its own conduction edge, which lies up to 0.8 eV below HSE06's.", "PET-MAD has no spin and distorts iron films, so this placing is little better than random. A defect left in the film can lower the work by about 0.25 J/m².", "The pair was screened for reactions by a potential with no spin, which can miss this metal's.", "There is no Hubbard U, and no spin unless the metal is a magnet, so electrons that pass to the oxide's cations are poorly described."], "work_of_adhesion_J_per_m2": 0.65, "work_to_part_J_per_m2": 0.65, "work_to_part_before_sides_relax_J_per_m2": 1.66, "work_to_part_by_PET_MAD_J_per_m2": 0.69, "given_back_as_sides_relax_J_per_m2": {"film": 0.67, "ceramic": 0.34}, "contact_angle_degrees": 140, "metal_surface_energy_J_per_m2": 2.84, "ceramic_surface_energy_mean_of_both_faces_J_per_m2": 1.28, "first_layer_above_highest_ceramic_atom_angstrom": 2.41, "first_layer_to_nearest_ceramic_atom": {"Fe–Ba": {"least_angstrom": 3.0, "mean_angstrom": 3.19, "film_atoms": 8, "film_atoms_near_the_least": 7, "near_means_within_angstrom": 0.35}, "Fe–O": {"least_angstrom": 1.99, "mean_angstrom": 2.89, "film_atoms": 8, "film_atoms_near_the_least": 3, "near_means_within_angstrom": 0.35}, "Fe–Ti": {"least_angstrom": 4.03, "mean_angstrom": 4.76, "film_atoms": 8, "film_atoms_near_the_least": 3, "near_means_within_angstrom": 0.35}}, "in_the_top_angstrom_of_a_cell_of_the_bare_face": "1 O and 1 Ba", "area_angstrom2": 47.6, "film_principal_strains": [0.0463, -0.0136], "angle_as_laid_between_film_shortest_in_plane_bond_and_face_shortest_repeat_degrees": 11.3, "k_mesh": [5, 3, 1], "electron_barrier_with_HSE06_edges_eV": 0.17, "ceramic_HSE06_gap_on_its_mesh_eV": 3.25, "barrier_range_over_the_middle_atoms_eV": 0.27, "barrier_definition": "The bulk's HSE06 conduction edge, lined up on the electrostatic potential at the slab's middle atoms, less the slab's r²SCAN+rVV10 Fermi level. The range is the span of those atoms' line-ups. That span is between single sites of a thin, relaxed slab, and isn't the mean's error. In 173 test designs the innermost atoms alone moved the mean by at most about 0.25 eV.", "bulk_HSE06_and_r2SCAN_edges_seconds_on_16_CPUs": 14, "structure_relaxed_by_PET_MAD": {"cell_angstrom": [[3.982, 3.982, 0.0], [-7.965, 3.982, 0.0], [0.0, 0.0, 29.131]], "elements": ["Ba", "Ba", "Ba", "O", "O", "O", "Ti", "Ti", "Ti", "O", "O", "O", "O", "O", "O", "Ba", "Ba", "Ba", "O", "O", "O", "Ti", "Ti", "Ti", "O", "O", "O", "O", "O", "O", "Ba", "Ba", "Ba", "O", "O", "O", "Ti", "Ti", "Ti", "O", "O", "O", "O", "O", "O", "Fe", "Fe", "Fe", "Fe", "Fe", "Fe", "Fe", "Fe", "Fe", "Fe", "Fe", "Fe", "Fe", "Fe", "Fe", "Fe", "Fe", "Fe", "Fe", "Fe", "Fe", "Fe", "Fe", "Fe", "Fe", "Fe", "Fe", "Fe", "Fe", "Fe", "Fe", "Fe"], "positions_angstrom": [[-4.005, 4.026, 15.344], [-3.984, 7.98, 15.486], [0.001, 3.94, 15.468], [-2.018, 2.0, 15.595], [-1.897, 5.918, 15.517], [1.948, 2.049, 15.639], [-2.022, 1.981, 13.476], [-1.999, 5.96, 13.524], [-6.009, 5.984, 13.5], [-3.953, 1.986, 13.504], [-3.966, 6.0, 13.559], [0.015, 1.993, 13.55], [-1.976, 3.978, 13.511], [-5.972, 4.004, 13.548], [1.997, 3.991, 13.55], [-3.988, 3.987, 11.481], [0.005, -0.008, 11.493], [-0.01, 3.985, 11.479], [-1.981, 1.984, 11.537], [-1.991, 5.98, 11.529], [1.992, 1.999, 11.555], [-1.991, 1.991, 9.522], [-1.991, 5.974, 9.522], [1.991, 1.991, 9.522], [-3.982, 1.991, 9.522], [-3.982, 5.974, 9.522], [-0.0, 1.991, 9.522], [-1.991, 3.982, 9.522], [-5.974, 3.982, 9.522], [1.991, 3.982, 9.522], [-3.973, 3.991, 7.445], [-7.955, 3.991, 7.445], [0.009, 3.991, 7.445], [-2.004, 1.978, 7.501], [-2.004, 5.961, 7.501], [-5.986, 5.961, 7.501], [-1.915, 2.065, 5.63], [-1.915, 6.048, 5.63], [-5.898, 6.048, 5.63], [-0.102, 5.91, 5.5], [-4.084, 5.91, 5.5], [-0.102, 1.928, 5.5], [-2.054, 3.88, 5.5], [-6.037, 3.88, 5.5], [1.928, 3.88, 5.5], [-5.024, 8.915, 18.774], [-2.03, 7.874, 18.165], [-1.892, 9.899, 17.507], [0.11, 5.013, 18.562], [0.357, 7.639, 18.219], [-3.833, 6.029, 18.026], [1.724, 6.03, 17.388], [-1.745, 5.874, 17.382], [-5.711, 7.168, 19.718], [-3.251, 6.908, 19.927], [-3.138, 9.334, 19.71], [-0.291, 3.298, 19.675], [-0.855, 6.567, 19.832], [-0.808, 8.977, 19.832], [1.542, 6.354, 19.832], [1.72, 8.695, 19.687], [-5.053, 8.958, 21.612], [-2.564, 8.46, 21.612], [-3.062, 10.949, 21.612], [0.423, 5.474, 21.612], [-0.075, 7.963, 21.612], [-4.555, 6.469, 21.612], [2.414, 7.465, 21.612], [-2.066, 5.971, 21.612], [-6.049, 7.963, 23.631], [-3.56, 7.465, 23.631], [-4.057, 9.954, 23.631], [-0.573, 4.478, 23.631], [-1.071, 6.967, 23.631], [-1.568, 9.456, 23.631], [1.418, 6.469, 23.631], [0.921, 8.958, 23.631]]}, "structure_relaxed_by_DFT": {"cell_angstrom": [[3.982, 3.982, 0.0], [-7.965, 3.982, 0.0], [0.0, 0.0, 29.131]], "elements": ["Ba", "Ba", "Ba", "O", "O", "O", "Ti", "Ti", "Ti", "O", "O", "O", "O", "O", "O", "Ba", "Ba", "Ba", "O", "O", "O", "Ti", "Ti", "Ti", "O", "O", "O", "O", "O", "O", "Ba", "Ba", "Ba", "O", "O", "O", "Ti", "Ti", "Ti", "O", "O", "O", "O", "O", "O", "Fe", "Fe", "Fe", "Fe", "Fe", "Fe", "Fe", "Fe", "Fe", "Fe", "Fe", "Fe", "Fe", "Fe", "Fe", "Fe", "Fe", "Fe", "Fe", "Fe", "Fe", "Fe", "Fe", "Fe", "Fe", "Fe", "Fe", "Fe", "Fe", "Fe", "Fe", "Fe"], "positions_angstrom": [[-4.048, 3.958, 15.385], [-4.004, 7.903, 15.391], [0.087, 4.063, 15.294], [-1.859, 2.119, 15.535], [-1.988, 5.832, 15.572], [1.863, 1.99, 15.584], [-1.958, 2.03, 13.488], [-2.007, 5.947, 13.499], [-6.0, 5.958, 13.486], [-3.964, 2.016, 13.51], [-3.992, 5.938, 13.537], [0.016, 2.005, 13.469], [-1.973, 3.989, 13.466], [-6.005, 3.966, 13.538], [2.022, 3.99, 13.509], [-3.988, 3.974, 11.477], [-0.004, -0.008, 11.476], [0.01, 3.997, 11.461], [-1.982, 1.996, 11.508], [-1.998, 5.975, 11.523], [1.996, 1.983, 11.526], [-1.991, 1.991, 9.522], [-1.991, 5.974, 9.522], [1.991, 1.991, 9.522], [-3.982, 1.991, 9.522], [-3.982, 5.974, 9.522], [0.0, 1.991, 9.522], [-1.991, 3.982, 9.522], [-5.974, 3.982, 9.522], [1.991, 3.982, 9.522], [-3.973, 3.991, 7.445], [-7.955, 3.991, 7.445], [0.009, 3.991, 7.445], [-2.004, 1.978, 7.501], [-2.004, 5.961, 7.501], [-5.986, 5.961, 7.501], [-1.915, 2.065, 5.63], [-1.915, 6.048, 5.63], [-5.898, 6.048, 5.63], [-0.102, 5.91, 5.5], [-4.084, 5.91, 5.5], [-0.102, 1.928, 5.5], [-2.054, 3.88, 5.5], [-6.037, 3.88, 5.5], [1.928, 3.88, 5.5], [-4.797, 8.097, 18.279], [-2.303, 7.673, 18.293], [-2.533, 10.083, 17.544], [0.642, 4.601, 18.229], [0.158, 7.09, 18.256], [-4.247, 5.616, 18.276], [2.411, 6.376, 17.484], [-1.847, 5.387, 17.559], [-5.804, 6.986, 20.089], [-3.244, 6.546, 20.18], [-3.685, 9.026, 20.117], [-0.304, 3.465, 20.045], [-0.785, 5.957, 20.084], [-1.202, 8.503, 20.19], [1.77, 5.558, 20.058], [1.276, 8.069, 20.068], [-4.703, 7.978, 22.131], [-2.214, 7.48, 22.131], [-2.712, 9.969, 22.131], [0.773, 4.493, 22.131], [0.275, 6.982, 22.131], [-4.205, 5.489, 22.131], [2.764, 6.484, 22.131], [-1.716, 4.991, 22.131], [-5.699, 6.982, 24.15], [-3.21, 6.484, 24.15], [-3.707, 8.974, 24.15], [-0.223, 3.498, 24.15], [-0.721, 5.987, 24.15], [-1.218, 8.476, 24.15], [1.768, 5.489, 24.15], [1.271, 7.978, 24.15]]}, "run_times": ["search of a film's placings with PET-MAD (77 atoms): 97 s on 16 vCPUs (AMD EPYC).", "r²SCAN+rVV10 relaxation of a slab, 6 runs (32 to 77 atoms): 40 to 2,044 s each on 16 vCPUs (AMD EPYC, Intel Xeon).", "r²SCAN+rVV10 levels of a slab (77 atoms): 123 s on 16 vCPUs (AMD EPYC)."]}